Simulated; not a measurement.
{"title": "Diffusion of C through θ-TaN, as an interstitial", "series": ["C in conducting nitrides, between the sites", "Light impurities in θ-TaN, between the sites"], "method": "Plane-wave PAW DFT in VASP 6.6.1, in a neutral periodic cell of the ideal crystal, of fixed size, with no spin–orbit coupling. The supercells have no spin, though PBEsol tested the guest's main structures for a moment. The learned potentials PET-OMat-S 1.0 and PET-MAD-S 1.6 proposed structures and shaped the optimiser's steps, and give none of the values. r²SCAN relaxed them with quicker settings: a coarse 2×2×2 k-mesh, a smearing of 0.2 eV, a cutoff of 400 eV, and softer PAW datasets, some with fewer semicore shells. Those also gave the guest's force constants, by central differences with the host held still. Its final energies are single points at 500 eV, with the recommended or harder datasets, on a 5×5×5 mesh in the coarse mesh's density (Harris's energy), extrapolated from a smearing of 0.1 eV to none. For those each structure was given any symmetry that it had within 0.1 Å, and stretched to those datasets' lattice, which was relaxed at 800 eV. r²SCAN+rVV10, PBEsol and RPBE gave single points at those structures on the coarse mesh, stretched to each one's own lattice (for r²SCAN+rVV10 only to first order, by the pressure), and take r²SCAN's correction for the mesh and its force constants. Each relaxed its own gases and elements.", "search": "Between them the potentials found 43 forms and tried 298 paths. r²SCAN's runs on those that could matter numbered 81 for single points, 4 for relaxations and 4 for searches for saddles. Each new saddle that converged was followed down to its ends. Twenty random cases were searched again, harder and from another seed but with the same potentials. They gave no path that was over 0.02 eV (1%) lower. The guest may push out a host atom that stays near, but the crystal has no other defect. In a real film, grain boundaries are often much faster than the lattice.", "definitions": "A migration barrier is the highest saddle of the lowest path found on which the guest can travel without end in those directions, over its lowest form. Directions are on the conventional cell's three axes. The diffusivity is a lone interstitial's, from harmonic transition-state theory for each hop found, summed over the crystal's network of them. It counts only the guest's own vibrations, and leaves out the host's, tunnelling, recrossing, expansion, melting and changes of phase. The theory fails where a barrier is under a few kT, and an error of 0.1 eV is 0.75 decades at 400 °C. The activation energy and D₀ are those of the tangent to ln D against 1/kT. The permeability is the interstitials' steady flux times a film's thickness, with 1 bar of each named gas on one side and no guest on the other. It assumes a dilute solution, surfaces in equilibrium with the gases, and that no compound of the guest forms, so under a reactive gas it's only a coefficient, to be scaled down to the guest's real activity. A relaxation volume is the defect's swelling of the crystal at a fixed shape: the rise in the cell's pressure times its volume, over the bulk modulus for an even scaling of the perfect crystal. A free crystal's can differ much where the crystal is anisotropic or its atoms shift under pressure, and a small one even in sign. The strain energy is roughly what the even swelling would release, and hasn't been taken off.", "known_errors": "The main method was set against measurements of B, C, N or O in compounds: 1 of its activation energies was off by 8% (0.17 eV too high). That had too few cases for a verdict. Any other quantity here is unchecked. In tests, a still finer mesh moved barriers by up to 0.04 eV (3%) in eight cases, harder datasets at 600 eV by up to 0.01 eV (1%) in six, and a self-consistent density by as much in five. The fine mesh's own correction can be 0.2 eV (about 10%), so the path that the coarse one chose may not be quite the lowest. The cell's size wasn't tested. Relaxation volumes come from the coarse mesh, and were up to 12% off for five interstitials, and probably about 20% for copper's vacancy, though one doubtful test gave 50%. A hop that seemed to lie well under the highest had only one single point, which can miss its top.", "host": {"name": "θ-TaN", "structure": "WC type", "space_group": "P-6m2 (187)", "r²SCAN lattice constants, Å": [2.94, 2.94, 2.888], "r²SCAN bulk modulus, under a uniform stretch with no relaxation, GPa": 361, "supercell": "128 sites, about 12 Å or more from their images", "formation energy, eV per atom": {"r²SCAN": -1.31, "r²SCAN+rVV10": -1.39, "PBEsol": -1.33, "RPBE": -0.95}, "r²SCAN mean Bader charges, e": {"Ta": 1.62, "N": -1.62}}, "traps": "In r²SCAN, the N vacancy binds this guest by 9.56 eV. In r²SCAN, the Ta vacancy binds this guest by 2.91 eV. That vacancy isn't a plain one: with the guest a host atom leaves its site. With vacancies in equilibrium, r²SCAN has at most about 10^-33 of the guests as interstitials at 400 °C. So a measured diffusivity would be that much lower, unless the guest moves faster with vacancies, which wasn't calculated. Such traps lower the effective diffusivity, but not the steady permeation by interstitials.", "values": {"migration barrier within the (0 0 1) plane, eV": {"static": {"r²SCAN": 2.76, "r²SCAN+rVV10": 2.68, "PBEsol": 2.42, "RPBE": 2.48}, "with zero-point energies": {"r²SCAN": 2.68, "r²SCAN+rVV10": 2.61, "PBEsol": 2.35, "RPBE": 2.44}}, "migration barrier in all three dimensions, eV": {"static": {"r²SCAN": 3.2, "r²SCAN+rVV10": 3.15, "PBEsol": 3.09, "RPBE": 2.96}, "with zero-point energies": {"r²SCAN": 3.12, "r²SCAN+rVV10": 3.09, "PBEsol": 3.03, "RPBE": 2.93}}, "agreement": "r²SCAN, r²SCAN+rVV10, PBEsol and RPBE put the lowest static barrier from 2.42 to 2.76 eV, a spread of 12% of r²SCAN's value.", "diffusivity in the fastest direction": {"direction, in r²SCAN at 400 °C": "within the (0 0 1) plane", "log₁₀ D, with D in m²/s": {"100 °C": {"r²SCAN": -43.1, "r²SCAN+rVV10": -42.3, "PBEsol": -38.6, "RPBE": -39.7}, "400 °C": {"r²SCAN": -26.9, "r²SCAN+rVV10": -26.4, "PBEsol": -24.3, "RPBE": -25.0}, "800 °C": {"r²SCAN": -19.3, "r²SCAN+rVV10": -19.1, "PBEsol": -17.7, "RPBE": -18.1}}, "activation energy at 400 °C, eV": {"r²SCAN": 2.7, "r²SCAN+rVV10": 2.64, "PBEsol": 2.38, "RPBE": 2.45}, "log₁₀ D₀ at 400 °C, with D₀ in m²/s": {"r²SCAN": -6.7, "r²SCAN+rVV10": -6.7, "PBEsol": -6.5, "RPBE": -6.6}}, "diffusivity in the slowest direction": {"direction, in r²SCAN at 400 °C": "along [0 0 1]", "log₁₀ D, with D in m²/s": {"100 °C": {"r²SCAN": -49.6, "r²SCAN+rVV10": -49.2, "PBEsol": -48.2, "RPBE": -46.9}, "400 °C": {"r²SCAN": -30.7, "r²SCAN+rVV10": -30.5, "PBEsol": -29.9, "RPBE": -29.2}, "800 °C": {"r²SCAN": -22.0, "r²SCAN+rVV10": -21.8, "PBEsol": -21.4, "RPBE": -21.0}}, "activation energy at 400 °C, eV": {"r²SCAN": 3.14, "r²SCAN+rVV10": 3.11, "PBEsol": 3.05, "RPBE": 2.94}, "log₁₀ D₀ at 400 °C, with D₀ in m²/s": {"r²SCAN": -7.3, "r²SCAN+rVV10": -7.3, "PBEsol": -7.1, "RPBE": -7.2}}, "log₁₀ of the permeability in the fastest direction, in atoms m⁻¹ s⁻¹": {"under CH₄ and H₂": {"100 °C": {"r²SCAN": -102.0, "r²SCAN+rVV10": -100.6, "PBEsol": -93.9, "RPBE": -92.7}, "400 °C": {"r²SCAN": -44.0, "r²SCAN+rVV10": -43.2, "PBEsol": -39.5, "RPBE": -38.9}, "800 °C": {"r²SCAN": -16.8, "r²SCAN+rVV10": -16.4, "PBEsol": -14.1, "RPBE": -13.7}}}}, "the lowest form, in r²SCAN": {"form": "The guest is on a site of N, 0.61 Å from its centre. Site with no atom of its own within 0.7 Å: N (0.6 Å from the guest). An atom of N (1.3 Å from the guest) lies off the sites, or shares one.", "guest's nearest atoms' distances, Å": {"N": [1.28]}, "guest's Bader charge, e": -0.37, "guest's Bader volume, Å³": 7.1, "quanta of the guest's vibrations, meV": [83, 83, 160], "relaxation volume, Å³": 13.0, "strain energy of the fixed cell, eV": 0.14, "atoms around the guest (x y z from it, Å)": "N 0.00 0.00 -1.28; Ta 0.00 -1.78 0.93; Ta -1.54 0.89 0.93; Ta 1.54 0.89 0.93; N 0.00 0.00 2.38; Ta 0.00 -1.77 -2.15; Ta -1.53 0.89 -2.15; Ta 1.53 0.89 -2.15; N -2.93 0.02 -0.61; N -1.45 -2.55 -0.61; N 2.93 0.02 -0.61; N 1.48 2.53 -0.61; N 1.45 -2.55 -0.61; N -1.48 2.53 -0.61; Ta -2.94 -1.70 0.84; Ta 2.94 -1.70 0.84; Ta 0.00 3.39 0.84"}, "the highest saddle for travel within the (0 0 1) plane, in r²SCAN": {"on a hop in which": "the guest moves 1.73 Å", "form": "The guest lies 1.57 Å from the nearest site, which is one of N.", "guest's nearest atoms' distances, Å": {"N": [1.87, 1.87, 2.24], "Ta": [2.08, 2.08, 2.34, 2.34, 2.38, 2.38]}, "guest's Bader charge, e": -1.12, "guest's Bader volume, Å³": 8.2, "quanta of the guest's vibrations across the path, meV": [64, 94], "relaxation volume, Å³": 8.7, "strain energy of the fixed cell, eV": 0.06, "atoms around the guest (x y z from it, Å)": "N -1.78 0.56 -0.09; N 1.78 0.56 0.09; Ta -0.07 1.49 -1.45; Ta 0.07 1.49 1.45; N 0.00 -2.24 0.00; Ta 1.47 -1.16 -1.40; Ta -1.47 -1.16 1.40; Ta 1.51 -1.15 1.43; Ta -1.51 -1.15 -1.43; N 0.00 3.11 0.00; N -1.45 0.57 2.86; N 1.45 0.57 -2.86; N -1.49 0.58 -2.89; N 1.49 0.58 2.89; N 0.00 -1.98 -2.87; N 0.00 -1.98 2.87"}, "the highest saddle for travel in all three dimensions, in r²SCAN": {"on a hop in which": "the guest moves 1.85 Å", "form": "The guest lies 1.81 Å from the nearest site, which is one of N.", "guest's nearest atoms' distances, Å": {"Ta": [1.97, 1.97, 1.97], "N": [2.11, 2.11, 2.11]}, "guest's Bader charge, e": -1.13, "guest's Bader volume, Å³": 8.0, "quanta of the guest's vibrations across the path, meV": [85, 85], "relaxation volume, Å³": 10.7, "strain energy of the fixed cell, eV": 0.09, "atoms around the guest (x y z from it, Å)": "Ta 1.56 -0.90 -0.80; Ta 0.00 1.80 -0.80; Ta -1.56 -0.90 -0.80; N -1.71 0.99 0.73; N 0.00 -1.98 0.73; N 1.71 0.99 0.73; Ta 1.47 -0.85 2.04; Ta 0.00 1.69 2.04; Ta -1.47 -0.85 2.04; N -1.49 0.86 -2.28; N 0.00 -1.72 -2.28; N 1.49 0.86 -2.28; N -2.96 -1.71 0.63; N 2.96 -1.71 0.63; N 0.00 3.41 0.63"}, "path": {"about": "These hops can be repeated without end, with any steps between forms that differ by under 0.35 Å, which are taken to have no barrier and aren't listed. Energies here are r²SCAN's with the quicker settings, which can be 0.1 eV or more off, over form A, which is the lowest. A form with no energy wasn't fully relaxed in DFT, and its shape may be a learned potential's.", "forms": {"A": {"energy, eV": 0.0, "form": "The guest is on a site of N, 0.61 Å from its centre. Site with no atom of its own within 0.7 Å: N (0.6 Å from the guest). An atom of N (1.3 Å from the guest) lies off the sites, or shares one.", "guest's nearest atoms' distances, Å": {"N": [1.28]}}, "B": {"energy, eV": 0.01, "form": "The guest is on a site of N, 0.61 Å from its centre. Site with no atom of its own within 0.7 Å: N (0.6 Å from the guest). An atom of N (1.3 Å from the guest) lies off the sites, or shares one.", "guest's nearest atoms' distances, Å": {"N": [1.3]}}}, "hops": [{"from": "A", "to": "B", "top, eV": null, "note": "No saddle was shown to join these forms. The path is a learned potential's or a straight one, which DFT checked only by single points."}, {"from": "B", "to": "B", "in which": "the guest moves 1.73 Å", "top, eV": 2.66}, {"from": "B", "to": "A", "top, eV": null, "note": "No saddle was shown to join these forms. The path is a learned potential's or a straight one, which DFT checked only by single points."}]}, "run_times": ["a perfect crystal, relaxed in r²SCAN in VASP, 4 runs (1 to 2 atoms): 60 to 240 s each on 32 vCPUs (AMD EPYC, Intel Xeon).", "a perfect crystal, relaxed in PBEsol in VASP, 3 runs (1 to 2 atoms): 49 to 66 s each on 32 vCPUs (AMD EPYC, Intel Xeon).", "a perfect crystal, relaxed in RPBE in VASP, 3 runs (1 to 2 atoms): 35 to 106 s each on 32 vCPUs (AMD EPYC, Intel Xeon).", "a perfect crystal, relaxed in r²SCAN+rVV10 in VASP, 3 runs (1 to 2 atoms): 68 to 127 s each on 32 vCPUs (AMD EPYC).", "a reference gas, relaxed in r²SCAN in VASP, with its vibrations, 3 runs (2 to 5 atoms): 197 to 443 s each on 16 vCPUs (AMD EPYC).", "a reference gas, relaxed in PBEsol in VASP, with its vibrations, 3 runs (2 to 5 atoms): 131 to 223 s each on 16 vCPUs (AMD EPYC).", "a reference gas, relaxed in RPBE in VASP, with its vibrations, 3 runs (2 to 5 atoms): 90 to 269 s each on 16 vCPUs (AMD EPYC, Intel Xeon).", "a reference gas, relaxed in r²SCAN+rVV10 in VASP, with its vibrations, 3 runs (2 to 5 atoms): 550 to 2,214 s each on 16 vCPUs (AMD EPYC).", "single points in r²SCAN and r²SCAN+rVV10 in VASP, with Bader charges by critic2, and r²SCAN's levels on the fine mesh, 6 runs (128 to 129 atoms): 2,227 to 8,013 s each on 32 vCPUs (AMD EPYC, Intel Xeon).", "a PBEsol single point in VASP, on the coarse mesh, 6 runs (128 to 129 atoms): 691 to 964 s each on 16 vCPUs (AMD EPYC, Intel Xeon).", "a RPBE single point in VASP, on the coarse mesh, 6 runs (128 to 129 atoms): 958 to 1,120 s each on 16 vCPUs (AMD EPYC, Intel Xeon).", "a search for forms and paths with the learned potential PET-OMat-S 1.0, which only proposes structures (129 atoms): 3,736 s on 8 vCPUs (AMD EPYC).", "a search for forms and paths with the learned potential PET-MAD-S 1.6, which only proposes structures (129 atoms): 5,522 s on 8 vCPUs (AMD EPYC).", "the choice of the next runs, with any further paths from the learned potential PET-OMat-S 1.0, 13 runs: 3 to 9 s each on 4 vCPUs (AMD EPYC, Intel Xeon).", "a r²SCAN single point in VASP, to screen a proposed structure, 81 runs (129 atoms): 474 to 1,475 s each on 16 vCPUs (AMD EPYC, Intel Xeon).", "a r²SCAN relaxation in VASP, with the guest's force constants, 4 runs (129 atoms): 1,670 to 2,341 s each on 32 vCPUs (AMD EPYC, Intel Xeon).", "a r²SCAN search for a saddle in VASP, with the guest's force constants and a descent to its ends, 3 runs (129 atoms): 2,502 to 8,025 s each on 32 vCPUs (AMD EPYC, Intel Xeon).", "a r²SCAN search for a saddle in VASP, from an elastic band, with the guest's force constants and a descent to its ends (129 atoms): 16,883 s on 32 vCPUs (Intel Xeon).", "PBEsol single points in VASP, with and without spin, 2 runs (129 atoms): 1,546 to 1,587 s each on 16 vCPUs (AMD EPYC)."]}